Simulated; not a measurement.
{"formula": "USiPO", "space_group": "Pmc2_1", "property": "effective masses", "method": {"name": "r²SCAN without spin–orbit coupling or phonons, as the bare bands' conductivity masses, averaged over each edge's carriers at 300 K", "program": "The DFT code and BoltzTraP2 26.3.1", "known_error": "Our tests don't cover masses that fail their checks, or that are from a gap under 0.1 eV."}, "notes": ["Carrier masses, by BoltzTraP2 on the DFT code's bands in r²SCAN without spin–orbit coupling, whose gap is 0.08 eV. They are averaged over the carriers in all of a band edge's valleys at 300 K, with one relaxation time. The figures in these notes are only a guide, and aren't given as values.", "In reality an actinide's 5f bands are much changed by spin–orbit coupling and by correlation, which are left out, so the figures for any edge that is made of them are only a rough guide.", "The remaining notes are on the crystal's structure and ground state.", "A partly filled 5f shell has several states in r²SCAN, and a calculation can end in one that is up to 0.1 eV per atom above the lowest, with another gap and another ranking of the magnetic orders. In our tests, r²SCAN's volumes for metals with moments on uranium ran from 4% too small to 7% too large.", "r²SCAN puts the filled 5f levels of uranium too high and the empty ones too low, so the real gap may be much wider than r²SCAN's.", "The ground state's two gaps alone don't show whether spin–orbit coupling has inverted the bands.", "r²SCAN can choose the wrong magnetic order, or give one to a crystal that really has none."], "caution": "Some of these results are doubtful; see the notes after them.", "structure": {"cell": {"a": 3.677, "b": 5.999, "c": 6.996}, "sites": [["U", "2a", 0, 0.2535, 0], ["Si", "2b", 0.5, 0.3621, 0.4077], ["P", "2a", 0, 0.2335, 0.5767], ["O", "2b", 0.5, 0.2295, 0.1933]], "relaxed_in": "r²SCAN", "starting_structure": "a calculated one from the Open Quantum Materials Database"}, "values": {"electron_mass_mₑ": null, "hole_mass_mₑ": null}, "ground_state": {"method": "r²SCAN", "program": "dft", "energy_above_hull_meV_per_atom": 436, "magnetic_order": "antiferromagnetic"}, "notes_on_the_results": {"notes": ["Electrons: 1.14 mₑ along a, 1.21 along c and 1.44 along b, with a harmonic mean of 1.25. Their density-of-states mass, with all bands and valleys, is 1.80 mₑ. At the edge's own wavevector, the next band of its spin lies 0.32 eV higher. Among the states within 0.1 eV of the edge, that vertical distance is no smaller.", "Holes: 1.82 mₑ along c, 4.13 along a and 6.49 along b, with a harmonic mean of 3.17. Their density-of-states mass, with all bands and valleys, is 5.67 mₑ. At the edge's own wavevector, the next band of its spin lies 0.23 eV lower. Among the states within 0.1 eV of the edge, that vertical distance falls to about 0.01 eV.", "The magnetic cell is twice as large as the crystal's primitive cell. That folds the bands, so the next band can be the same one, brought from another wavevector.", "With a gap under 0.1 eV the masses are unsure, since a slight error in the levels could close it, or change a light mass greatly.", "The remaining notes are on the crystal's structure and ground state.", "The ground state's moments on uranium are the spins alone, without the orbital moments that spin–orbit coupling brings. The real moments on uranium, and their order, may be quite different, and in many such metals they vanish."]}, "run_times": {"this_property": ["r²SCAN single point with band energies, 7 runs (16 atoms, 360 k-points, spin-polarised): from 45 s (bands at 16 k-points) to 2.7 min (bands at 320 k-points) on 16 vCPUs (Intel Xeon), summing to 12 min.", "BoltzTraP2, band interpolation and Boltzmann transport (16 atoms, 16 bands, 489 irreducible k-points): 19 s on 4 vCPUs (Intel Xeon).", "Together these used 3.2 vCPU-hours."]}}